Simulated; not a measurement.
{"formula": "Y2Cr2C3", "space_group": "C2/m", "property": "altermagnetism and spin splitting", "method": {"name": "r²SCAN", "program": "dft", "known_error": "Its classing of a given order agreed with a second analysis for all 137 antiferromagnets in our tests, so it is as sure as the calculated order and structure."}, "notes": ["In the calculated order, spins are opposed in all of the Cr–Cr pairs at 2.62 Å and in none at 3.40 Å. The real crystal's pattern can be another.", "The remaining notes are on the crystal's structure and ground state.", "r²SCAN can give a metal moments that are too large, or that the real one lacks, and can choose the wrong order."], "values": {"is_altermagnet": false, "largest_spin_moment_within_a_sphere_μB": 0.78}, "structure": {"cell": {"a": 10.408, "b": 3.398, "c": 5.547, "beta": 105.75}, "sites": [["Y", "4i", 0.3943, 0, 0.6824], ["Cr", "4i", 0.1562, 0, 0.8906], ["C", "2a", 0, 0, 0], ["C", "4i", 0.2874, 0, 0.2276]], "relaxed_in": "r²SCAN", "starting_structure": "a calculated one from the Materials Project"}, "ground_state": {"method": "r²SCAN", "program": "dft", "energy_above_hull_meV_per_atom": 0, "magnetic_order": "antiferromagnetic"}, "notes_on_the_results": {"notes": ["It isn't an altermagnet, since a translation takes one spin's atoms to the other's, which makes the two spins' bands the same at every k-point. None of the orders that were searched is one."]}}